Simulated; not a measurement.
{"formula": "TaPd3", "space_group": "I4/mmm", "property": "phonon-limited electrical resistivity", "method": {"name": "Harmonic phonons and their coupling to the electrons by linear response in PBEsol, with spin–orbit coupling, and then the Boltzmann equation, whose result our own script scales to the converged plasma energy", "program": "dft", "known_error": "In our tests on 16 heavy metals it gave 0.6 to 1.3 times the measured resistivities, and typically 0.85 times."}, "notes": ["The mesh of phonons stands for a supercell 12 Å wide. The electrons' smearing of 0.4 eV, with which the phonons were calculated, can hide a weak charge-density wave. For the sums over the Fermi surface, the phonons and their coupling were interpolated onto a much denser mesh.", "The resistivity that is given without an axis is the inverse of the conductivity's mean over directions, the mean free path is a mean too, and the plasma energy a root mean square.", "In our tests on 19 superconductors, which were without spin–orbit coupling, λ in PBEsol missed the value inferred from experiment by a factor of 1.4 on average.", "It's in PBEsol since the DFT code's linear response in r²SCAN doesn't take spin–orbit coupling."], "caution": "Some of these results are doubtful; see the notes after them.", "structure": {"cell": {"a": 3.894, "c": 8.007}, "sites": [["Ta", "2a", 0, 0, 0], ["Pd", "2b", 0, 0, 0.5], ["Pd", "4d", 0, 0.5, 0.25]], "relaxed_in": "r²SCAN", "starting_structure": "a measured one from the Crystallography Open Database"}, "values": {"resistivity_300K_microohm_cm": 10, "resistivity_by_axis_300K_microohm_cm": {"a": 9.2, "c": 12}, "resistivity_rise_300K_percent_per_K": 0.36, "resistivity_77K_microohm_cm": 1.6, "resistivity_of_8nm_wire_along_best_of_three_axes_300K_microohm_cm": 22, "current_weighted_mean_free_path_300K_nm": 16, "drude_lifetime_300K_fs": 25, "electronic_thermal_conductivity_by_wiedemann_franz_300K_W_per_m_K": 73, "plasma_energy_eV": 4.4, "plasma_energy_by_axis_eV": {"a": 4.6, "c": 3.9}, "root_mean_square_fermi_speed_1e6_m_per_s": 0.57, "states_of_both_spins_at_fermi_level_per_eV_per_atom": 0.34, "electron_phonon_coupling_lambda": 0.17, "transport_electron_phonon_coupling": 0.18, "phonon_energy_below_which_half_of_the_transport_coupling_lies_meV": 16, "phonon_energy_below_which_half_of_the_resistivity_at_77K_lies_meV": 15}, "ground_state": {"method": "r²SCAN", "program": "dft", "energy_above_hull_meV_per_atom": 0, "magnetic_order": "none"}, "notes_on_the_results": {"notes": ["The values aren't for the structure given, but for the one to which it relaxes again in PBEsol without spin–orbit coupling, where its volume is 1.6% smaller.", "In μΩ cm, the resistivity is 1207 times the transport coupling, λ_tr, over the square of the plasma energy in eV, times 0.96 for how fully 300 K excites the phonons, and times 0.93 for the rest: the current favours the states that scatter least, and the bands change within kT of the Fermi level. The rise with temperature and the value at 77 K are by Ziman's formula, which at 77 K lay 10 to 80% above the full Boltzmann equation in our tests.", "The wire is a square one along a, the best of three directions at right angles, whose walls scatter every electron diffusely. Wires in other directions may differ: in our two tests on cubic metals, they gave up to 7% more in NiAl, and about twice as much in ReO₃.", "The mean free path isn't scaled to the converged plasma energy, and its convergence with the mesh for the Fermi surface wasn't checked. With an eighth of the points on the mesh for the Fermi surface, the resistivity comes out within 1%, and the wire's differs by 2%. The density of states on the mesh for the Fermi surface is 4% above the converged one, so λ is probably about as much too high. The figure that is given for the states at the Fermi level is the converged one, and not the mesh's. There were 2 runs, in which the phonons' mesh, the k-points and the Fermi surface's mesh stood for supercells of the following widths. At 12, 35 and 85 Å, the Fermi surface wasn't well resolved, and λ was 0.18. The run at 12, 35 and 116 Å gave this result. The phonons' own mesh wasn't refined. The phonons were calculated directly at none of the wavevectors that would double the primitive cell, so an instability there could be missed."]}, "run_times": {"this_property": ["PBEsol single point (4 atoms, 128 k-points): 6 s on 4 vCPUs (AMD EPYC).", "PBEsol relaxation, 2 runs (4 atoms): 10 s (600 k-points, 6 steps) and 20 s (3,456 k-points, 4 steps) on 4 vCPUs (AMD EPYC).", "PBEsol+SOC DFPT electron–phonon coupling with its ground state, Boltzmann resistivity and Eliashberg equations, 2 runs (4 atoms, 9×9×9 k-mesh, 3×3×3 q-mesh): 27 min (30×30×30 fine k- and q-mesh) and 27 min (22×22×22 fine k- and q-mesh) on 60 vCPUs (AMD EPYC).", "Together these used 53 vCPU-hours."]}}